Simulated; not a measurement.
{"formula": "C15H10ClN3O5", "space_group": "P-1", "property": "effective masses", "method": {"name": "r²SCAN+rVV10 without spin–orbit coupling or phonons, as the bare bands' conductivity masses, averaged over each edge's carriers at 300 K", "program": "The DFT code and BoltzTraP2 26.3.1"}, "notes": ["A carrier's mass is the harmonic mean over directions.", "The distance to the next band is the least at one k-point, among the states within 0.1 eV of the edge.", "A density-of-states mass gives the effective density of states at 300 K, and can lie under the conductivity mass where a band isn't parabolic.", "Values are capped at 50 mₑ. A heavier mass is only rough, and the interpolation's noise can make it far too light.", "Coordinates of k are in the reciprocal axes of the conventional cell."], "caution": "Some of these results are doubtful; see the notes after them.", "values": {"electron_mass_mₑ": 8.0, "electron_masses_by_direction_mₑ": {"along a": 2.9, "at 10° from [01−1]": 43, "at 21° from the normal to the ac plane": "over 50"}, "electron_density_of_states_mass_mₑ": 6.2, "effective_density_of_conduction_states_at_300_K_per_cm3": 3.8e+20, "conduction_bottom_at": "zone-boundary point k = (0.5, 0.5, 0)", "distance_to_the_next_conduction_band_eV": 0.11, "hole_mass_mₑ": 7.3, "hole_masses_by_direction_mₑ": {"at 2° from a": 2.7, "at 3° from c": 31, "at 2° from the normal to the ac plane": "over 50"}, "hole_density_of_states_mass_mₑ": 7.2, "effective_density_of_valence_states_at_300_K_per_cm3": 4.9e+20, "valence_top_at": "zone-boundary point k = (0.5, 0, 0.5)", "distance_to_the_next_valence_band_eV": 0.01}, "structure": {"cell": {"a": 4.885, "b": 9.853, "c": 14.453, "alpha": 99.6, "beta": 89.46, "gamma": 87.29}, "sites": [["C", "2i", 0.0407, 0.1867, 0.2031], ["C", "2i", 0.0852, 0.4639, 0.6353], ["C", "2i", 0.0606, 0.1523, 0.291], ["C", "2i", 0.0501, 0.6941, 0.2618], ["C", "2i", 0.1063, 0.9427, 0.679], ["C", "2i", 0.0743, 0.6413, 0.3445], ["C", "2i", 0.1379, 0.3594, 0.805], ["C", "2i", 0.1656, 0.3068, 0.8929], ["C", "2i", 0.1636, 0.8767, 0.8552], ["C", "2i", 0.1943, 0.1213, 0.4331], ["C", "2i", 0.2188, 0.8402, 0.9484], ["C", "2i", 0.2732, 0.5178, 0.7008], ["C", "2i", 0.2973, 0.4658, 0.7844], ["C", "2i", 0.3041, 0.0071, 0.7354], ["C", "2i", 0.3324, 0.9711, 0.8242], ["H", "2i", 0.0634, 0.5036, 0.5704], ["H", "2i", 0.1703, 0.2623, 0.1816], ["H", "2i", 0.1954, 0.1918, 0.0294], ["H", "2i", 0.1701, 0.1861, 0.5015], ["H", "2i", 0.1748, 0.7764, 0.2479], ["H", "2i", 0.3648, 0.31, 0.9266], ["H", "2i", 0.3979, 0.601, 0.6876], ["H", "2i", 0.371, 0.0484, 0.4314], ["H", "2i", 0.4317, 0.0814, 0.7114], ["H", "2i", 0.4842, 0.0185, 0.8717], ["O", "2i", 0.0484, 0.9547, 0.5889], ["O", "2i", 0.2258, 0.2054, 0.3623], ["O", "2i", 0.2923, 0.6532, 0.4867], ["O", "2i", 0.4167, 0.7893, 0.3928], ["O", "2i", 0.4465, 0.8483, 0.984], ["N", "2i", 0.0022, 0.7928, 0.9921], ["N", "2i", 0.0438, 0.7429, 0.0727], ["N", "2i", 0.2741, 0.6985, 0.4128], ["Cl", "2i", 0.5198, 0.5405, 0.8678]], "relaxed_in": "r²SCAN+rVV10", "starting_structure": "a measured one from the Crystallography Open Database"}, "ground_state": {"method": "r²SCAN+rVV10", "program": "dft", "energy_above_hull_meV_per_atom": 408, "magnetic_order": "none"}, "notes_on_the_results": {"notes": ["Electrons, whose edge lies at the zone-boundary point k = (0.5, 0.5, 0): 2.88 mₑ along a, 43.3 at 10° from [01−1] and 260 at 21° from the normal to the ac plane, with a harmonic mean of 8.01. Their density-of-states mass, with all bands and valleys, is 6.17 mₑ. At the edge's own wavevector, the next band lies 0.19 eV higher. Among the states within 0.1 eV of the edge, that vertical distance falls to about 0.11 eV.", "Holes, whose edge lies at the zone-boundary point k = (0.5, 0, 0.5): 2.68 mₑ at 2° from a, 31.4 at 3° from c and 170 at 2° from the normal to the ac plane, with a harmonic mean of 7.31. Their density-of-states mass, with all bands and valleys, is 7.25 mₑ. At the edge's own wavevector, the next band lies 0.04 eV lower. Among the states within 0.1 eV of the edge, that vertical distance falls to about 0.01 eV.", "The gap of these bands, 1.24 eV, is well under HSE06's with spin–orbit coupling, 2.09, so their edges may be other states than the real ones, or have other shapes.", "The remaining notes are on the crystal's structure and ground state.", "Its volume ends 7% smaller than in the measured structure from which it began. The calculation leaves out thermal and zero-point expansion.", "In our tests on crystals of molecules, so narrow a gap in r²SCAN+rVV10 was typically 25 to 40% narrower than HSE06's, which may itself be too narrow."], "on_the_method": {"known_error": "We have no test on crystals of molecules or on bands as narrow as its electrons' and holes', whose masses depend strongly on the functional, and whose real carriers often hop as small polarons."}}, "run_times": {"this_property": ["r²SCAN+rVV10 single point with band energies, 4 runs (68 atoms, 16 k-points): from 24 s (bands at 52 k-points) to 71 s (bands at 320 k-points) on 16 vCPUs (AMD EPYC), summing to 3.2 min.", "BoltzTraP2, band interpolation and Boltzmann transport (68 atoms, 4 bands, 216 irreducible k-points): 3 s on 4 vCPUs (Intel Xeon).", "Together these used 52 vCPU-minutes."]}}